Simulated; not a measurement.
{"formula": "NaTlMg2F6", "space_group": "P4/mmm", "property": "electric field gradients and quadrupole couplings", "method": {"name": "r²SCAN", "program": "dft", "known_error": "In our tests on 74 crystals, 83 quadrupole couplings of various elements lay typically 10% from the measured ones, and within 25% four times in five, though small ones can be far off."}, "notes": ["The gradients are for atoms at rest. Vzz is the tensor's principal value of largest size. A coupling is the size of eQVzz/h, for the isotope's tabulated quadrupole moment Q (Stone, IAEA, INDC(NDS)-0833, 2021). A site's number counts its element's sites in the structure's order.", "Spin–orbit coupling is left out, which can move the gradients at and beside Tl. In our tests it moved some heavy elements' by next to nothing, and Bi's in Bi₂Se₃ by over half.", "We haven't compared a gradient at Tl with measurement, so the known error doesn't cover it.", "The remaining notes are on the crystal's structure and ground state.", "Without spin–orbit coupling, the gap in r²SCAN of a halide of Tl or Pb is typically about 10% too narrow.", "With spin–orbit coupling a gap in r²SCAN is usually too narrow, so it needn't be nearer the real one than the gap without."], "structure": {"cell": {"a": 3.984, "c": 7.974}, "sites": [["Na", "1a", 0, 0, 0], ["Tl", "1b", 0, 0, 0.5], ["Mg", "2h", 0.5, 0.5, 0.2424], ["F", "1c", 0.5, 0.5, 0], ["F", "1d", 0.5, 0.5, 0.5], ["F", "4i", 0, 0.5, 0.2342]], "relaxed_in": "r²SCAN", "starting_structure": "a calculated one, made by putting other elements into a structure from the Materials Project or the Crystallography Open Database and relaxing it with the learned potential PET-OMat"}, "values": {"sites": {"Na": {"Vzz_1e21_V_per_m2": 0.007, "asymmetry": 0.0, "Vzz_axis": "along c", "isotope": "23Na", "quadrupole_coupling_size_MHz": 0.017, "highest_NQR_line_MHz": 0.008}, "Tl": {"Vzz_1e21_V_per_m2": 1.06, "asymmetry": 0.0}, "Mg": {"Vzz_1e21_V_per_m2": -0.043, "asymmetry": 0.0, "isotope": "25Mg", "quadrupole_coupling_size_MHz": 0.205, "highest_NQR_line_MHz": 0.061}, "F1": {"Vzz_1e21_V_per_m2": 3.54, "asymmetry": 0.0}, "F2": {"Vzz_1e21_V_per_m2": 4.35, "asymmetry": 0.0}, "F3": {"Vzz_1e21_V_per_m2": 3.81, "asymmetry": 0.01}}}, "ground_state": {"method": "r²SCAN", "program": "dft", "energy_above_hull_meV_per_atom": 27, "magnetic_order": "none"}, "run_times": {"this_property": ["r²SCAN single point with electric field gradients (10 atoms, 294 k-points): 14 s on 4 vCPUs (Intel Xeon)."]}}